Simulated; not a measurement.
{"material": "amorphous Hf₅₅Sr₄₅ oxide", "family": "amorphous high-κ oxides", "design": {"base": "Hf", "second": "Sr", "second_percent": 45, "third": null, "third_percent": 0, "fourth": null, "fourth_percent": 0, "nitrogen": 0}, "nominal_atomic_percent": {"Hf": 21.57, "O": 60.78, "Sr": 17.65}, "method": "One cell of this glass, which learned potentials quenched from the melt and DFT then relaxed. One cell's values scatter about the glass's. Springs kept the hot anions from pairing. So fast a quench leaves more disorder than a real glass has, and the composition may really crystallise or unmix. VASP then calculated the cells in r²SCAN+rVV10 at one k-point, without spin. A cell counts as relaxed if no force is over 0.15 eV/Å. A learned potential proposes how the ions follow a strain or a field, and directions in which it slides are pinned. That can leave one cell's modulus a fifth too high. The moduli are Voigt's averages, an upper bound. Neighbours are counted within 1.32 times the cation's usual distance to its three nearest anions, and their means are over the cations. The mean bond length averages each kind of bond's median. The formation energy is from the elements' crystals and molecules, whose runs had their own cutoff and k-meshes, with no correction. The electrons' responses are plain r²SCAN's. The spectrum is of independent electrons on a finer mesh, with the empty bands raised by HSE06's shift. Tauc's line is fitted where α is 30,000 to 200,000 per cm, and no gap is given where it ends well below the cells' lowest transitions. The index is at 633 nm, from ε∞ in a finite field, with that spectrum's dispersion.", "check_against_measurements": {"summary": "Against measurements on dense films and bulk glasses of oxides and oxynitrides, this method's mean error, and its root-mean-square error in a change, were: density 1% low and 5% (45 cases); Young's modulus 18% low and 21% (29 cases); index 1% high and 3% (34 cases); dielectric constant κ 3% low and 37% (76 cases); Tauc gap 13% low and 23% (31 cases, and 1 with no value). Over amorphous materials of all sorts, they were 1% high and 2% for 50 bond lengths, and 1% high and 13% for 53 coordination numbers. No formation energy or thermal conductivity was compared.", "properties": {"density": {"bar": "met", "least_change_taken_as_resolved": "12%"}, "Young's modulus": {"bar": "missed, with an error in a change of 21% (23% among films), against a bar of 11% and 64% for predicting no change", "least_change_taken_as_resolved": "26%"}, "refractive index": {"bar": "missed, with an error in a change of 4.1% among films, against a bar of 3.5% and 19% for predicting no change", "least_change_taken_as_resolved": "7%"}, "dielectric constant κ": {"bar": "missed, with an error in a change of 37% (45% among films), against a bar of 15% and 90% for predicting no change", "least_change_taken_as_resolved": "57%"}, "Tauc gap": {"bar": "missed, with an error in a change of 23%, against a bar of 9% and 39% for predicting no change", "least_change_taken_as_resolved": "26%"}, "mean bond length": {"bar": "missed, with an error in a change of 2.7% among films, against a bar of 2% and 22% for predicting no change", "least_change_taken_as_resolved": "4%"}, "mean coordination number": {"bar": "missed, with an error in a change of 13% (15% among films), against a bar of 10% and 69% for predicting no change", "least_change_taken_as_resolved": "17%"}}}, "atoms_in_the_cell": {"Hf": 22, "O": 62, "Sr": 18}, "density_g_per_cm3": 7.359, "youngs_modulus_gpa": 100.719, "mean_coordination": 6.325, "mean_bond_length_angstrom": 2.306, "formation_energy_ev_per_atom": -3.574, "static_dielectric_constant": 17.296, "refractive_index": 1.961, "tauc_gap_ev": 5.434, "bulk_modulus_gpa": 102.706, "shear_modulus_gpa": 37.679, "electronic_dielectric_constant": 3.739, "hse06_gap_between_levels_at_gamma_ev": 5.296, "failures": [], "structure_from_the_learned_potential": {"cubic_cell_side_angstrom": 11.394, "positions_angstrom": {"Hf": [[9.843, 5.203, 9.607], [7.915, 7.414, 5.222], [0.129, 0.454, 1.843], [4.579, 0.743, 10.029], [3.177, 8.741, 9.369], [10.328, 8.755, 3.606], [0.86, 10.852, 9.687], [2.596, 4.807, 4.508], [6.26, 5.475, 7.572], [9.351, 8.267, 8.849], [5.246, 1.07, 4.521], [0.651, 2.731, 7.391], [11.091, 3.206, 3.603], [2.152, 8.999, 3.956], [6.491, 1.489, 7.398], [1.978, 1.051, 4.309], [3.311, 2.984, 1.712], [8.896, 3.166, 1.254], [3.822, 3.473, 7.307], [4.043, 7.313, 6.283], [7.919, 6.7, 1.557], [6.191, 1.253, 1.382]], "O": [[2.405, 6.765, 4.955], [10.619, 6.698, 8.238], [3.627, 8.618, 2.676], [9.119, 7.037, 10.469], [8.213, 1.016, 1.022], [1.879, 9.973, 8.194], [3.573, 11.228, 4.377], [7.672, 5.327, 8.897], [7.973, 9.528, 9.592], [2.159, 3.255, 8.628], [2.024, 1.442, 1.381], [1.563, 10.78, 2.919], [1.36, 1.094, 6.196], [8.475, 1.099, 7.278], [4.845, 2.096, 2.783], [6.888, 2.073, 5.078], [9.596, 7.878, 1.905], [10.884, 2.461, 1.578], [6.909, 3.215, 1.484], [1.969, 4.091, 6.316], [2.657, 4.437, 0.57], [5.319, 11.177, 0.302], [9.255, 5.107, 1.507], [7.163, 6.634, 3.381], [4.629, 2.274, 0.121], [6.96, 8.459, 1.167], [0.051, 1.18, 8.636], [9.87, 7.11, 4.796], [7.492, 5.519, 5.932], [4.586, 10.158, 9.104], [3.089, 9.016, 5.815], [5.817, 7.987, 5.468], [0.635, 5.003, 3.715], [6.379, 5.876, 0.521], [0.115, 5.094, 10.623], [8.353, 8.093, 7.13], [2.729, 7.301, 7.994], [8.391, 9.315, 4.396], [10.14, 10.554, 2.51], [3.87, 7.473, 10.706], [9.096, 3.111, 3.473], [1.758, 9.299, 10.702], [9.065, 3.394, 10.62], [5.399, 7.3, 7.954], [2.559, 0.513, 10.183], [6.576, 1.259, 9.435], [6.381, 0.077, 3.047], [0.235, 9.569, 5.067], [11.057, 0.051, 11.29], [10.683, 9.764, 8.641], [5.735, 11.385, 6.274], [4.623, 4.698, 8.73], [4.396, 5.232, 6.006], [4.398, 1.668, 8.158], [11.326, 1.174, 3.841], [2.014, 2.904, 3.532], [0.753, 8.032, 2.93], [10.935, 3.148, 5.613], [10.542, 3.943, 8.058], [6.212, 3.424, 7.225], [3.918, 2.294, 5.511], [3.948, 4.657, 3.034]], "Sr": [[8.763, 9.856, 0.602], [8.652, 3.402, 6.212], [6.315, 7.725, 10.345], [3.121, 10.396, 1.057], [0.908, 2.718, 10.808], [6.308, 4.274, 3.801], [10.6, 11.233, 6.601], [5.959, 9.11, 3.264], [8.997, 0.999, 9.736], [6.488, 9.501, 7.533], [0.008, 6.251, 1.446], [6.329, 3.916, 10.504], [3.369, 11.206, 6.926], [11.16, 5.598, 6.073], [8.585, 0.549, 3.82], [4.183, 6.502, 1.466], [2.492, 5.498, 9.739], [0.808, 8.317, 7.019]]}}, "structure_relaxed_by_dft": {"cubic_cell_side_angstrom": 11.36, "positions_angstrom": {"Hf": [[9.795, 5.171, 9.599], [7.926, 7.388, 5.186], [0.145, 0.466, 1.854], [4.553, 0.744, 9.989], [3.128, 8.708, 9.312], [10.356, 8.737, 3.596], [0.819, 10.804, 9.65], [2.624, 4.778, 4.501], [6.254, 5.482, 7.54], [9.3, 8.214, 8.843], [5.202, 1.041, 4.497], [0.641, 2.721, 7.379], [11.053, 3.212, 3.593], [2.204, 9.01, 3.967], [6.455, 1.492, 7.352], [1.99, 1.08, 4.323], [3.291, 2.983, 1.693], [8.847, 3.135, 1.267], [3.802, 3.477, 7.298], [4.038, 7.275, 6.256], [7.956, 6.693, 1.481], [6.155, 1.231, 1.369]], "O": [[2.453, 6.761, 4.885], [10.578, 6.664, 8.25], [3.667, 8.612, 2.672], [9.048, 7.012, 10.497], [8.181, 1.018, 1.01], [1.836, 9.921, 8.151], [3.537, 11.147, 4.395], [7.676, 5.309, 8.852], [7.942, 9.523, 9.549], [2.156, 3.235, 8.618], [1.996, 1.459, 1.332], [1.59, 10.773, 2.892], [1.345, 1.101, 6.207], [8.44, 1.073, 7.227], [4.774, 2.026, 2.753], [6.814, 2.073, 5.093], [9.63, 7.857, 1.899], [10.834, 2.458, 1.585], [6.854, 3.203, 1.499], [1.95, 4.105, 6.317], [2.63, 4.47, 0.591], [5.268, 11.128, 0.297], [9.254, 5.077, 1.497], [7.21, 6.634, 3.335], [4.605, 2.275, 0.092], [7.001, 8.472, 1.148], [0.022, 1.174, 8.624], [9.902, 7.122, 4.821], [7.487, 5.49, 5.89], [4.56, 10.115, 9.067], [3.105, 8.984, 5.847], [5.825, 7.927, 5.436], [0.638, 5.003, 3.729], [6.372, 5.892, 0.486], [0.108, 5.057, 10.608], [8.303, 8.003, 7.133], [2.704, 7.246, 7.958], [8.403, 9.312, 4.43], [10.12, 10.535, 2.534], [3.819, 7.492, 10.705], [9.044, 3.104, 3.479], [1.687, 9.237, 10.653], [9.004, 3.377, 10.592], [5.373, 7.3, 7.934], [2.535, 0.488, 10.113], [6.544, 1.254, 9.394], [6.373, 0.077, 3.051], [0.301, 9.572, 5.048], [11.018, 0.041, 11.27], [10.624, 9.717, 8.608], [5.687, 11.344, 6.247], [4.601, 4.716, 8.698], [4.387, 5.19, 5.969], [4.384, 1.669, 8.111], [11.313, 1.185, 3.848], [1.993, 2.921, 3.495], [0.806, 8.05, 2.906], [10.902, 3.134, 5.605], [10.489, 3.921, 8.055], [6.185, 3.436, 7.219], [3.826, 2.283, 5.445], [3.97, 4.619, 3.019]], "Sr": [[8.835, 9.826, 0.584], [8.625, 3.385, 6.21], [6.241, 7.803, 10.335], [3.087, 10.305, 1.015], [0.87, 2.688, 10.764], [6.329, 4.284, 3.791], [10.573, 11.197, 6.566], [5.987, 9.073, 3.235], [8.951, 0.978, 9.696], [6.48, 9.478, 7.482], [0.084, 6.217, 1.463], [6.308, 3.912, 10.464], [3.333, 11.173, 6.935], [11.131, 5.559, 6.075], [8.552, 0.526, 3.86], [4.188, 6.481, 1.481], [2.459, 5.488, 9.729], [0.776, 8.26, 6.984]]}}, "run_times": ["melt and quench on the learned potential PET-MAD-S 1.6 (with VASP's single points, to correct its pressure), 6 runs (102 atoms): 7,573 to 14,266 s each on 4 vCPUs (AMD EPYC).", "r²SCAN+rVV10 relaxation in VASP, 6 runs (102 atoms): 476 to 3,308 s each on 16 vCPUs (AMD EPYC, Intel Xeon).", "r²SCAN response to a field in VASP, 4 runs (102 atoms): 939 to 2,417 s each on 16 vCPUs (AMD EPYC, Intel Xeon).", "r²SCAN+rVV10 force constants in VASP, 4 runs (102 atoms): 821 to 1,479 s each on 16 vCPUs (AMD EPYC).", "r²SCAN+rVV10 elastic constants in VASP, 6 runs (102 atoms): 1,152 to 2,252 s each on 16 vCPUs (AMD EPYC).", "HSE06 levels in VASP, 4 runs (102 atoms): 318 to 420 s each on 16 vCPUs (AMD EPYC).", "r²SCAN optical spectrum in VASP, 4 runs (102 atoms): 545 to 1,596 s each on 16 vCPUs (AMD EPYC, Intel Xeon)."]}